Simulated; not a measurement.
{"formula": "Bi2TiO5", "space_group": "Cmc2_1", "property": "quasiparticle band gap", "method": {"name": "G₀W₀ from r²SCAN with the DFT code's correction for the incomplete basis, without phonons or spin–orbit coupling, but for the values that name the coupling", "program": "The DFT code, with the basis correction from", "known_error": "In our tests on 28 compounds of Ti, V or Cr, G₀W₀ from r²SCAN with the basis correction and the self-energy's diagonal alone missed 9 measured band gaps by 0.3 eV on average (by 6% in the median) and by 0.9 at worst, and was too wide in 7 and too narrow in 2. It lay from 0.27 eV below to 2.61 eV above the 19 measured optical gaps, which excitons can lower, and differed from them by 32% in the median. Spin–orbit coupling was included in 24 of those tests."}, "notes": ["For the gap with spin–orbit coupling, each band edge is moved as the coupling moves it in r²SCAN.", "Excitons absorb light below this gap: by some tens of meV in a covalent semiconductor, by up to several tenths of an eV in an oxide, and by 1 to 4 eV where molecular ions or separate groups, such as NO₂⁻ or VO₄³⁻, hold them.", "Coordinates of k are in the reciprocal axes of the conventional cell."], "caution": "The crystal's structure or ground state is in some doubt; see the notes after the results.", "structure": {"cell": {"a": 15.939, "b": 5.596, "c": 5.562}, "sites": [["Bi", "8b", 0.1693, 0.2063, 0], ["Ti", "4a", 0, 0.3087, 0.4531], ["O", "4a", 0, 0.4205, 0.7658], ["O", "8b", 0.094, 0.1467, 0.3856], ["O", "8b", 0.2458, 0.0297, 0.7122]], "relaxed_in": "r²SCAN", "starting_structure": "a calculated one from the Materials Project"}, "values": {"band_gap_eV": 4.21, "gap_type": "direct", "valence_top_at": "Γ", "conduction_bottom_at": "Γ", "least_direct_gap_eV": 4.21, "numerical_error_eV": 0.25, "quasiparticle_weight_at_valence_top": 0.76, "quasiparticle_weight_at_conduction_bottom": 0.8, "gap_between_the_same_states_in_r²SCAN_eV": 3.14, "gap_between_the_same_states_with_bare_exchange_eV": 11.7, "band_gap_with_spin_orbit_eV": 3.98, "gap_type_with_spin_orbit": "indirect, but nearly direct", "conduction_bottom_with_spin_orbit_at": "near k = (0.17, 0, 0)", "least_direct_gap_with_spin_orbit_eV": 4.0}, "ground_state": {"method": "r²SCAN", "program": "dft", "energy_above_hull_meV_per_atom": 14, "band_gap_eV": 3.14, "band_gap_with_spin_orbit_eV": 2.91, "magnetic_order": "none"}, "notes_on_the_results": {"notes": ["On 27 k-points, with the screening and the empty bands cut off at 100 eV, G₀W₀'s gap is an unconverged 3.91 eV between the final edge states. Extrapolating the mesh, from 15 and 27 points, changes that by −0.01 eV. The DFT code's own correction for the incomplete basis, taken from two further runs on that finer mesh, one without it and one with it and with the program's own choice of bands and screening cutoff, changes it by +0.32 eV. The numerical error is about ±0.25 eV, mostly from the basis. The basis's share of that error isn't measured for this crystal, but is taken as 40% of the correction, and at least 0.25 eV.", "The compact d levels of Ti converge very slowly with the basis in GW, so where they form a band edge, the gap rests on the DFT code's correction for that basis, and may be off by a few tenths of an eV. Its accuracy isn't established for Ti, where the error may be larger.", "As is usual, this G₀W₀ takes only the self-energy's diagonal, and linearises the quasiparticle equation. The weights Z are from the runs without the basis correction.", "The DFT code gives the quasiparticle levels and their correction for the basis, and our own scripts extrapolate them in k-points and interpolate them onto a denser mesh of k-points.", "The remaining notes are on the crystal's structure and ground state.", "Only estimates put some other structures of this formula higher, so one may still be lower. They rest partly on a stored DFT result in the DFT code's r²SCAN+rVV10, shifted by a fit to the scale of the DFT code's r²SCAN, and partly on a structure that a learned potential relaxed, and DFT didn't."]}, "run_times": {"this_property": ["G₀W₀@r²SCAN quasiparticle energies with their ground state (16 atoms, 15 k-points, 635 bands, 100 eV screening cutoff): 73 s on 4 vCPUs (AMD EPYC).", "G₀W₀@r²SCAN quasiparticle energies with their ground state (16 atoms, 3×3×3 k-mesh, 635 bands, 100 eV screening cutoff): 31 s on 16 vCPUs (AMD EPYC).", "r²SCAN single point with band energies, 2 runs (16 atoms, 36 k-points): 7 s (bands at 1 k-point) and 15 s (bands at 11 k-points) on 4 vCPUs.", "G₀W₀@r²SCAN quasiparticle energies without the basis correction, with their ground state (16 atoms, 3×3×3 k-mesh, 635 bands, 100 eV screening cutoff): 75 s on 4 vCPUs (Intel Xeon).", "G₀W₀@r²SCAN quasiparticle energies with the basis correction, with their ground state (16 atoms, 3×3×3 k-mesh, 418 bands, 101 eV screening cutoff): 74 s on 4 vCPUs (Intel Xeon).", "r²SCAN+SOC single point with band energies (16 atoms, 36 k-points, with a search for the band edges over many further k-points): 13 s on 16 vCPUs (AMD EPYC).", "Together these used 28 vCPU-minutes."]}}